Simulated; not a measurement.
{"formula": "CrHfVO6", "space_group": "P4_2nm", "property": "orbital make-up of the electronic states", "method": {"name": "r²SCAN+U (U = 1 eV on Cr and 1 eV on V), with Löwdin's projections of the states", "program": "our DFT code", "known_error": "In our tests on eleven compounds of Cr to Ni, VASP's U, which acts on other orbitals than our DFT code's, gave the d states 1 to 9 points more of the valence edge, in one made the lowest empty state another band's, and moved the d states' centre up by up to 0.4 eV and the anion's p down by up to 0.6 in the five where those were compared, while another choice of orbitals often changes a share by 10 to 60% of itself."}, "notes": ["Our DFT code projects the states on free atoms' orbitals, made orthogonal by Löwdin's method, and our own script averages over energy, so counts and shares are approximate.", "A shell's centre is the mean energy of the middle 80% of its filled states, over all its element's atoms, and its marks are the means around their 10% and 90% points. Its count includes its share of the bonds, so a formally empty shell has one too.", "What a shell has below the lowest energy that is counted, as in the 2s bands of N, O and F, is left out, so its count can be short.", "Energies are from the valence-band top, and states are counted down to −12 eV. A shell may have gaps between its marks, so its centre is a mean and needn't be a level. Weight in a distant band can pull a mark far out, and the centre too.", "The U lowers the filled states of the shell that it acts on and raises the empty ones, so these figures depend on its size.", "The shares of the highest filled and the lowest empty state are means over any states that are degenerate with them. Those within 0.3 eV can differ, since a flatter band nearby can outweigh that state.", "The rest of the states lies in shells that aren't named, such as most elements' outer s, or in no orbital, as between the atoms. Most metals' empty p shells aren't projected on, so their neighbours' counts and shares take in part of that weight.", "These states are calculated without spin–orbit coupling, which would split Hf 5d.", "The remaining notes are on the crystal's structure and ground state.", "In our tests on oxides, the gap in r²SCAN with a U missed measured ones by 0.5 eV on average, and was about as often too wide as too narrow.", "r²SCAN+U can choose the wrong magnetic order, or give one to a crystal that really has none."], "values": {"filled_shells": {"Cr 3d": {"electrons_per_atom": 4.0, "centre_eV": -2.43, "lower_mark_eV": -5.4, "upper_mark_eV": -0.3}, "Hf 5d": {"electrons_per_atom": 1.6, "centre_eV": -4.27, "lower_mark_eV": -5.9, "upper_mark_eV": -1.9}, "V 3d": {"electrons_per_atom": 2.8, "centre_eV": -4.51, "lower_mark_eV": -5.9, "upper_mark_eV": -1.8}, "O 2p": {"electrons_per_atom": 4.9, "centre_eV": -3.44, "lower_mark_eV": -5.6, "upper_mark_eV": -1.3}}, "shares_within_0.3_eV_of_the_valence_band_top_percent": {"O 2p": 47, "Cr 3d": 45, "V 3d": 4, "Hf 5d": 2, "the rest": 2}, "shares_within_0.3_eV_of_the_conduction_band_bottom_percent": {"V 3d": 70, "O 2p": 18, "Cr 3d": 6, "Hf 5d": 3, "the rest": 3}, "shares_of_the_highest_filled_state_percent": {"O 2p": 51, "Cr 3d": 45, "V 3d": 1, "Hf 5d": 1, "the rest": 1}, "shares_of_the_lowest_empty_state_percent": {"V 3d": 70, "Cr 3d": 13, "O 2p": 12, "Hf 5d": 3, "the rest": 2}, "other_spins_edge_below_the_valence_band_top_eV": 0.54, "other_spins_edge_above_the_conduction_band_bottom_eV": 0.47, "top_and_bottom_have_opposite_spins": false}, "structure": {"cell": {"a": 4.622, "c": 8.989}, "sites": [["Cr", "2a", 0, 0, 0], ["Hf", "2a", 0, 0, 0.3298], ["V", "2a", 0, 0, 0.6632], ["O", "4c", 0.1838, 0.1838, 0.8286], ["O", "4c", 0.1962, 0.1962, 0.5178], ["O", "4c", 0.2081, 0.2081, 0.1627]], "relaxed_in": "r²SCAN+U (U = 1 eV on Cr and 1 eV on V)", "starting_structure": "a calculated one from the Alexandria database"}, "ground_state": {"method": "r²SCAN+U", "program": "our DFT code", "energy_above_hull_meV_per_atom": 95, "magnetic_order": "ferromagnetic"}, "run_times": {"this_property": ["Our DFT code, r²SCAN+U single point with density of states (18 atoms, 196 k-points, 1,008-point k-mesh for the density of states, spin-polarised): 52 s on 16 vCPUs (AMD EPYC)."]}}